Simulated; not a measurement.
{"formula": "V5Rh6Ge", "space_group": "Immm", "property": "plasma frequency and Fermi velocity", "method": {"name": "r²SCAN", "program": "The DFT code and BoltzTraP2 26.3.1", "known_error": "In our tests on 28 metals, its plasma frequencies missed the measured ones by 13% in the median and were mostly too high, most of all in the magnets Fe and FeSn, at 1.7 and 2.6 times the measured."}, "notes": ["BoltzTraP2 interpolated the bands from 756 irreducible k-points. The sums over the Fermi surface are at 300 K, without spin–orbit coupling. The plasma frequency is Drude's, unscreened. All electrons are taken to have one mean free path λ, which isn't calculated. Correlations that make electrons heavier are left out.", "These are the figures of the magnetic order that is given, and can change much with that order.", "The remaining notes are on the crystal's structure and ground state.", "r²SCAN can give a metal moments that are too large, or that the real one lacks, and can choose the wrong order."], "structure": {"cell": {"a": 3.998, "b": 6.982, "c": 11.694}, "sites": [["V", "2a", 0, 0, 0], ["V", "4i", 0, 0, 0.308], ["V", "4j", 0.5, 0, 0.1449], ["Rh", "4h", 0, 0.2184, 0.5], ["Rh", "8l", 0, 0.2708, 0.1693], ["Ge", "2d", 0.5, 0, 0.5]], "relaxed_in": "r²SCAN", "starting_structure": "a calculated one from the Alexandria database"}, "values": {"plasma_frequency_eV": 2.06, "rms_fermi_velocity_1e5_m_per_s": 2.62, "resistivity_times_mean_free_path_1e-16_ohm_m2": 32.9, "lowest_plasma_frequency_eV": 1.4, "highest_plasma_frequency_eV": 2.42, "resistivity_times_mean_free_path_along_best_axis_1e-16_ohm_m2": 23.2, "resistivity_times_mean_free_path_along_worst_axis_1e-16_ohm_m2": 75.1}, "ground_state": {"method": "r²SCAN", "program": "dft", "energy_above_hull_meV_per_atom": 0, "magnetic_order": "antiferromagnetic"}, "notes_on_the_results": {"notes": ["The plasma frequency is 2.42 eV along a, 2.23 along b and 1.40 along c, with a root mean square of 2.06. On their own k-mesh, these sums have 0.32 states per eV and atom at the Fermi level.", "The resistivity times λ is 23.2 × 10⁻¹⁶ Ω m² along a, 28.8 along b and 75.1 along c, with a harmonic mean of 32.9."]}, "run_times": {"this_property": ["r²SCAN single point with band energies, 13 runs (24 atoms, 270 k-points, spin-polarised): from 58 s (bands at 54 k-points) to 1.9 min (bands at 252 k-points) on 16 vCPUs (AMD EPYC), summing to 19 min.", "BoltzTraP2, band interpolation and Boltzmann transport, 4 runs (24 atoms): from 5 s (30 bands, 120 irreducible k-points) to 10 s (32 bands, 756 irreducible k-points) on 4 vCPUs (Intel Xeon), summing to 28 s.", "Together these used 5.1 vCPU-hours."]}}